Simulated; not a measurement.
{"formula": "LaCu4Sb3", "space_group": "P4/mmm", "property": "relaxed structure and formation energy", "method": {"name": "r²SCAN", "program": "dft", "known_error": "On compounds other than oxides and halides in our tests, it missed measured formation enthalpies by 0.06 eV per atom and volumes by 1.6% on average. Its competing phases and elements may have used any of our builds. Put on one zero, their energies agreed within 0.13 meV per atom in nine of ten, but about one magnetic run in fifty ended in another state."}, "notes": ["DFT took every step of the relaxation. No distortion of lower symmetry was looked for, except any that an order of spins or orbitals brings, so the crystal may be unstable against one.", "The values with spin–orbit coupling rest on a further run, with no atom moved. All the others leave it out.", "The hull is built from a list of measured and predicted phases of these elements, in the same method. Most of those were relaxed by a learned potential and then loosely by DFT, which in a few left the potential's cell as it was.", "In our tests the cohesive energies of 22 transition metals missed by 0.4 eV per atom on average, and a compound carries its elements' errors in proportion.", "The states at the Fermi level are averaged over about 0.1 eV.", "A label such as Sb1 counts that element's sites, in the structure's order.", "The formation energy is relative to double hcp La, fcc Cu and rhombohedral Sb."], "caution": "Some of these results are doubtful; see the notes after them.", "values": {"formation_energy_eV_per_atom": -0.286, "energy_above_hull_meV_per_atom": 131, "cohesive_energy_eV_per_atom": 3.68, "band_gap_eV": 0.0, "states_at_fermi_level_per_eV_per_atom": 0.19, "unenhanced_sommerfeld_coefficient_mJ_per_K2_per_mol_of_atoms": 0.44, "density_g_per_cm3": 7.64, "volume_Å3_per_atom": 20.62, "magnetic_order": "none", "formation_energy_with_spin_orbit_eV_per_atom": -0.283, "band_gap_with_spin_orbit_eV": 0.0, "states_at_fermi_level_with_spin_orbit_per_eV_per_atom": 0.19, "dimensions_of_bonding": 3, "is_polar": false, "nearest_neighbours_Å": {"Cu–Sb": 2.59, "La–Cu": 3.49}, "neighbours": {"La": "8 Cu at 3.49 Å and 8 Sb at 3.51 Å [2 more Sb at 3.99 Å]", "Cu": "4 Sb (2 at 2.59 and 2 at 2.64 Å), 5 Cu (1 at 2.68 and 4 at 3.22 Å) and 2 La at 3.49 Å", "Sb1": "8 Cu at 2.64 Å [cube]", "Sb2": "4 Cu at 2.59 Å, 1 Sb at 2.83 Å and 4 La at 3.51 Å"}, "lowest_mixture_of_other_formulas": [{"formula": "LaCuSb2", "space_group": "P4/nmm", "share_of_atoms": 0.5, "formation_energy_eV_per_atom": -0.834, "structure_is_from": "the Materials Project"}, {"formula": "Cu", "share_of_atoms": 0.375}, {"formula": "Sb", "share_of_atoms": 0.125}], "energy_above_that_mixture_meV_per_atom": 131}, "structure": {"cell": {"a": 4.549, "c": 7.971}, "sites": [["La", "1a", 0, 0, 0], ["Cu", "4i", 0, 0.5, 0.3319], ["Sb", "1b", 0, 0, 0.5], ["Sb", "2h", 0.5, 0.5, 0.1772]], "relaxed_in": "r²SCAN", "before_relaxation": {"source": "a guess, made by putting other elements into a known structure and scaling its cell", "space_group": "P4/mmm", "cell": {"a": 4.528, "c": 8.301}, "sites": [["La", "1a", 0, 0, 0], ["Cu", "4i", 0, 0.5, 0.3259], ["Sb", "1b", 0, 0, 0.5], ["Sb", "2h", 0.5, 0.5, 0.1492]]}}, "notes_on_the_results": {"notes": ["Started from a learned potential's guess instead, DFT relaxes the crystal into another form, which isn't clearly lower.", "Another structure of this formula, one built by analogy with a form of LaCu₄P₃, in space group P4/nmm, lies 30 meV per atom below the crystal. That structure has a formation energy of −0.316 eV per atom and 20.5 Å³ per atom, and is listed with 16 atoms in its primitive cell. On its own mesh of k-points, that structure's gap is zero in r²SCAN.", "No lower state came from starting with parallel or opposed spins.", "Its electrons could fill whole bands, but these overlap the next by at least 0.76 eV."]}, "run_times": {"relaxation_and_ground_state": ["The learned potential PET-MAD, first guess at the structure, which DFT may not use (8 atoms): 12 s on 4 vCPUs (AMD EPYC).", "r²SCAN single point, 15 runs: from 7 s (8 atoms, 196 k-points, light settings) to 29 s (16 atoms, 128 k-points, spin-polarised, light settings) on 4 vCPUs (AMD EPYC), summing to 3.7 min.", "r²SCAN single point (16 atoms, 96 k-points, spin-polarised, light settings): 12 s on 16 vCPUs (AMD EPYC).", "r²SCAN relaxation, 4 runs (8 atoms): from 12 s (100 k-points, 4 steps) to 27 s (216 k-points, 8 steps) on 4 vCPUs (AMD EPYC), summing to 71 s.", "r²SCAN relaxation (8 atoms, 576 k-points, 5 steps): 15 s on 16 vCPUs (AMD EPYC).", "r²SCAN single point with band energies (8 atoms, 294 k-points, bands at 129 k-points): 19 s on 4 vCPUs (AMD EPYC).", "r²SCAN single point with density of states (8 atoms, 128 k-points, 1,024-point k-mesh for the density of states): 17 s on 4 vCPUs (AMD EPYC).", "r²SCAN+SOC single point with density of states (8 atoms, 128 k-points, 1,024-point k-mesh for the density of states): 22 s on 16 vCPUs (AMD EPYC).", "Together these used 36 vCPU-minutes."]}}